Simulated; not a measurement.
{"step": "Rh(cyclo[CH2CHCHCHCHCH])* → Rh* + cyclo[CH2CHCHCHCHCH]*", "face": "Rh(211)", "about": "Part of a network of reactions for the thermal atomic layer deposition of Rh on itself. The slab was cut from the crystal at rev-vdW-DF2's lattice (a = 3.811 Å), and is 8.4 Å thick, with its lowest 50% of atoms held. It has (111) terraces three atoms wide, between (100) steps. In rev-vdW-DF2's tests of this slab with Cl, CO and an adatom, a finer k-mesh than the energies' moved an energy of adsorption by up to 0.02 eV (1.3%), a wider cell (where the site was the same) by 0.006 eV (0.4%), and more held layers by 0.03 eV (1.7%), where the percentages are of those energies' mean size. The clean slab has no moment in rev-vdW-DF2, but r²SCAN+rVV10 has a magnetic state that is 2 meV an atom lower, which isn't used.", "method": "Plane-wave PAW DFT in our DFT code. rev-vdW-DF2 made the structures and vibrations, from starts that learned potentials proposed, and r²SCAN+rVV10, optB88-vdW and RPBE are single points on those structures. optB88-vdW is close kin to rev-vdW-DF2, so their agreement shows little, and RPBE has no dispersion, so it binds large fragments too weakly. A star marks what is adsorbed. Each fragment is alone in its cell on a clean face, where a film that grows is crowded and rough. Energies are electronic, with no zero-point energy unless they say so. The slab is Rh72, with its lowest 36 atoms held, in a cell of 1.07 nm² by 25 Å, with a dipole correction. Its k-mesh is 2×2 shifted for structures and 3×3 for energies, which are extrapolated from a Gaussian smearing of 0.2 eV. Each energy had a search for lower electronic states. rev-vdW-DF2's also tested for a magnet, and the other methods have spin only where it found one. Wavenumbers are with the slab held still, so by the reduced mass the stretch of a bond to one of its atoms is too low, by up to about half where that atom is much the lighter. Reactants and products are each at their lowest found, and apart, from runs that aren't among those timed here. Atoms count as bonded within 1.22 times the sum of their covalent radii plus 0.1 Å, and hollows of different stacking aren't told apart.", "search": "The learned potential PET-MAD began 32 scans, and refined the lowest, which it also tried at 24 other places. Another learned potential climbed from 32 copies of the lowest tops. DFT tried 3 of the lowest paths, and a lower one may exist. Moves between sites and conformers are taken to be faster than the step. One calculator jumped between all these structures, which is the likely cause of any warning on its trajectory's energy.", "known_errors": ["Against 15 barriers of small molecules on Ru, Rh, Ir and NiAl, derived from measurements (three are those of functionals that match molecular beams, one of them RPBE), the mean absolute error was 0.41 eV (46% of the mean size) in rev-vdW-DF2, 0.50 (55%) in r²SCAN+rVV10, 0.35 (39%) in optB88-vdW and 0.16 (18%) in RPBE. On average rev-vdW-DF2 put the 7 from the gas 0.56 eV (77%) too low, the 5 splittings on the surface 0.29 eV (31%) too low and the 3 recombinations 0.28 eV (22%) too high. In rev-vdW-DF2, 29 differences between them of over 0.2 eV (0.87 on average) were 58% off, and 86% had the right sign. So rev-vdW-DF2 missed our pass mark (0.2 eV and 25%, with differences under 50% off and 85% right in sign). RPBE met it. Trends between faces are barely tested. No measured case had a halogen, a precursor or a large ligand, or was on Mo or a silicide.", "In all 26 whole reactions that were checked against tabulated enthalpies (of metal halides, carbonyls and RuO₄), all four methods put the way from the gaseous precursor to the film too far uphill, by a mean 1.6 to 1.9 eV a molecule (47% to 57% of the mean size). Their spread doesn't show this error, and how it's shared among the steps is unknown.", "A random 162 steps were searched again on PET-MAD alone, about three times as hard and from another seed. In rev-vdW-DF2 its top was over 0.1 eV lower (about 14% of a typical barrier) in 24, and that much higher in 11. Only 10 of the lower ones were converged saddles that lead to the products, and those were at most 0.5 eV lower.", "As a test of the program alone, VASP made r²SCAN+rVV10 single points on the same structures for 1099 steps of smaller fragments without spin. Its barriers differed from our DFT code's by a mean 0.004 eV (0.6% of their mean size), and by at most 0.03."], "outcome": "The top is a saddle that was converged on DFT's forces, with a negative curvature along its mode. DFT relaxations from its two sides gave the structures before and after it. Those could stop at 0.05 eV/Å, so either may be a shelf and no true minimum. The Rh–C distance is already 2.55 Å in the minimum before this saddle, which is past what counts as a bond. DFT also followed that first stretch, and its top lies 0.26 eV lower in rev-vdW-DF2, though that is no converged saddle.", "top_above_the_reactants_eV": {"rev-vdW-DF2": 0.62, "r²SCAN+rVV10": 0.65, "optB88-vdW": 0.59, "RPBE": 0.61, "range": "0.06 eV, 10% of their mean size (0.06 eV without RPBE)"}, "reaction_energy_eV": {"rev-vdW-DF2": 0.07, "r²SCAN+rVV10": 0.1, "optB88-vdW": 0.05, "RPBE": 0.08, "range": "0.05 eV, of values near zero (0.05 eV without RPBE)", "signs": "agree"}, "rates": {"about": "By transition-state theory, at kT/h over the highest in free energy of the top and the two sides, with no tunnelling, diffusion or count of equivalent paths. Where two fragments meet, a constant is per site, and is to be multiplied by both coverages. The adsorbate's atoms vibrate harmonically on a rigid slab, with imaginary modes and those under 50 cm⁻¹ raised to that, which understates the entropy of what is loosely bound.", "°C": [200, 300, 400], "forward": {"rev-vdW-DF2_zero_point_change_to_the_top_eV": -0.01, "rev-vdW-DF2_prefactor_over_the_top_at_300_°C_per_s": "6.3e+12", "log10_rate_constant_per_s": {"rev-vdW-DF2": [6.4, 7.5, 8.3], "r²SCAN+rVV10": [6.0, 7.2, 8.0], "optB88-vdW": [6.7, 7.8, 8.5], "RPBE": [6.4, 7.5, 8.3], "range": [0.7, 0.6, 0.5], "range_without_RPBE": [0.7, 0.6, 0.5]}}, "backward": {"rev-vdW-DF2_zero_point_change_to_the_top_eV": -0.02, "rev-vdW-DF2_prefactor_over_the_top_at_300_°C_per_s": "5.5e+12", "log10_rate_constant_per_s": {"rev-vdW-DF2": [7.1, 8.1, 8.8], "r²SCAN+rVV10": [7.0, 8.1, 8.8], "optB88-vdW": [7.2, 8.2, 8.9], "RPBE": [7.2, 8.2, 8.9], "range": [0.2, 0.1, 0.1], "range_without_RPBE": [0.2, 0.1, 0.1]}}}, "in_rev-vdW-DF2": {"apart": {"Rh(cyclo[CH2CHCHCHCHCH])*": "Rh to 5 Rh; C to 1 Rh (×4)", "Rh*": "Rh to 5 Rh", "cyclo[CH2CHCHCHCHCH]*": "C to 1 Rh (×5)"}, "along_the_path": {"before": {"eV_against_the_top_on_the_structures_mesh": -0.38, "parting_Rh1–C11_Å": 2.55, "bonded": "Rh to 5 Rh; C to 1 Rh (×5)"}, "top": {"eV_against_the_top_on_the_structures_mesh": 0.0, "parting_Rh1–C11_Å": 3.25, "bonded": "Rh to 5 Rh; C to 1 Rh (×4)"}, "after": {"eV_against_the_top_on_the_structures_mesh": -0.35, "parting_Rh1–C11_Å": 4.17, "bonded": "Rh to 5 Rh; C to 1 Rh (×5)"}}, "at_the_top": {"bonds_to_the_slab_Å": {"Rh1–Rh(s)": [2.54, 2.55, 2.56, 2.58, 2.69], "C2–Rh(s)": [2.18], "C4–Rh(s)": [2.21], "C6–Rh(s)": [2.14], "C13–Rh(s)": [2.12]}, "own_bonds_Å": {"C2–C4": 1.46, "C4–C6": 1.43, "C6–C8": 1.51, "C8–C11": 1.51, "C2–C13": 1.44, "C11–C13": 1.43}, "bader_charge_e": -0.13, "bader_charges_e": {"Rh1": -0.04, "C2": -0.07, "C4": -0.07, "C6": -0.08, "C8": 0.06, "C11": -0.09, "C13": -0.09}, "work_function_eV": {"clean": 5.15, "with_it": 4.27}, "d_band_centre_of_the_bonded_atoms_when_clean_eV": -1.71, "largest_move_of_a_slab_atom_Å": 0.13, "wavenumbers_cm-1": "95i 86 96 116 132 172 173 267 314 372 459 527 541 578 727 763 795 827 851 869 898 917 945 980 1059 1099 1114 1132 1263 1293 1352 1372 1384 1395 1436 2803 2907 3014 3035 3042 3062 3086", "structure_Å": "Rh1 0.00 0.00 0.74; C2 4.01 3.66 2.02; H3 5.01 4.05 2.21; C4 2.90 4.60 1.98; H5 3.13 5.66 2.07; C6 1.56 4.15 2.15; H7 0.82 4.86 2.54; C8 1.31 2.70 2.48; H9 1.29 2.58 3.59; H10 0.32 2.38 2.12; C11 2.41 1.79 1.98; H12 2.25 0.71 2.09; C13 3.75 2.25 2.15; H14 4.55 1.56 2.45; Rh(s) 1.19 -0.74 -1.39; Rh(s) -0.94 1.01 -1.39; Rh(s) 1.48 1.80 -0.59; Rh(s) -2.34 -0.75 0.02; Rh(s) -0.26 -2.46 0.02; Rh(s) 3.94 2.68 0.08; Rh(s) 1.83 4.43 0.05"}}, "doubts": ["Some of these results are doubtful; see the notes after them."], "notes_on_the_results": {"doubts": ["Rh(cyclo[CH2CHCHCHCHCH])* has a ring that lies on the slab, and holds its Rh by only one carbon, so it's well on the way to splitting."]}, "run_times": ["a search for a fragment's poses with the learned potential PET-MAD (86 atoms): 673 s on 16 vCPUs (AMD EPYC).", "a search for a step's saddles with the learned potential PET-MAD (86 atoms): 2,356 s on 16 vCPUs (Intel Xeon).", "rev-vdW-DF2 search for a saddle and its ends in our DFT code, with the learned potential PET-MAD choosing the steps, 2 runs (86 atoms): 490 to 891 s each on 16 vCPUs (AMD EPYC).", "rev-vdW-DF2 relaxation of a slab in our DFT code (72 atoms): 34 s on 16 vCPUs (AMD EPYC).", "rev-vdW-DF2 single point on a slab in our DFT code, with a search for lower electronic states, 3 runs (72 to 86 atoms): 25 to 363 s each on 16 vCPUs (AMD EPYC).", "r²SCAN+rVV10 single point on a slab in our DFT code, with a search for lower electronic states, 2 runs (72 to 86 atoms): 122 to 205 s each on 16 vCPUs (AMD EPYC, Intel Xeon).", "optB88-vdW single point on a slab in our DFT code, with a search for lower electronic states, 2 runs (72 to 86 atoms): 38 to 61 s each on 16 vCPUs (AMD EPYC).", "RPBE single point on a slab in our DFT code, with a search for lower electronic states, 2 runs (72 to 86 atoms): 29 to 60 s each on 16 vCPUs (AMD EPYC).", "searches for saddles and their ends with a learned potential, and not DFT (86 atoms): 30 s on one shared H100.", "rev-vdW-DF2 force constants of an adsorbate by finite differences in our DFT code, 3 runs (86 atoms): 725 to 1,572 s each on 16 vCPUs (Intel Xeon)."]}